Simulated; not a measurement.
{"formula": "Zr3IrZn2", "space_group": "P-3m1", "property": "optical response and colour of a metal", "method": {"name": "r²SCAN", "program": "dft", "known_error": "In our tests on 21 metals, its reflectance near 633 nm missed the measured one by 4 percentage points in the median, but by 19 to 28 in copper, TiN and AuAl₂, and in an earlier test by 38 in VN."}, "notes": ["The spectrum is that of independent particles, without local fields or spin–orbit coupling. The free electrons' damping isn't calculated, but taken as 0.1 eV. The transitions between bands are smeared by 0.1 eV, and their lifetimes, which would smooth peaks and dips, are left out.", "A reflectance is a flat surface's at normal incidence, and the colour is that of its mirror reflection in daylight. They and ε are means over polarisations. The film is free-standing and has that mean ε, and the sunlight is AM1.5G. The sphere is far smaller than the wavelength, and a value for a range is a mean over photon energy. The dip is the lowest clear local minimum from 390 to 750 nm, and its place is only rough.", "The lowest plasmon is taken as the first energy at which ε₁ rises through zero with an ε₂ under 2, or under 5 if that zero is sharp. The strongest peak of energy loss can lie far higher. Over 8 eV ε₁ often grazes zero, so the plasmon can be many eV wide, and another zero could have counted. Its energy hasn't been tested against measurement."], "structure": {"cell": {"a": 4.674, "c": 5.754}, "sites": [["Zr", "1a", 0, 0, 0], ["Zr", "2d", "1/3", "2/3", 0.3335], ["Ir", "1b", 0, 0, 0.5], ["Zn", "2d", "1/3", "2/3", 0.8346]], "relaxed_in": "r²SCAN", "starting_structure": "a calculated one from the Alexandria database"}, "values": {"unscreened_plasma_energy_of_free_electrons_eV": 3.14, "polarisation_of_plasmon_and_onset": "none, as they are those of the mean ε", "lowest_plasmon_eV": 15.21, "interband_onset_eV": null, "reflectance_percent": {"450 nm": 45, "550 nm": 56, "633 nm": 57, "650 nm": 58}, "permittivity_at_633_nm": {"ε1": -2.3, "ε2": 22}, "dip_in_reflectance": {"wavelength_nm": 410, "reflectance_percent": 41}, "interband_ε2": {"0.5 eV": 49, "0.75 eV": 55, "1 eV": 42, "1.25 eV": 32, "1.5 eV": 28, "2 eV": 21, "3 eV": 11, "5 eV": 11}, "plasmonic_quality_−ε1/ε2_at_633_nm": 0.1, "colour_CIELAB": {"L*": 79, "a*": -3, "b*": 10, "C*": 10}, "sunlight_absorbed_by_an_opaque_piece_percent": 42, "daylight_through_a_10_nm_film_percent": 23, "width_of_hyperbolic_range_eV": 0.0, "absorption_of_a_small_sphere_in_water_um2_per_um3": {"400 to 700 nm": 17, "700 to 1350 nm": 4.6}, "mean_interband_ε2_from_800_to_2500_nm": 42}, "ground_state": {"method": "r²SCAN", "program": "dft", "energy_above_hull_meV_per_atom": 86, "magnetic_order": "none"}, "notes_on_the_results": {"notes": ["The free electrons' plasma energy is 3.14 eV (3.2 across c and 3.1 along c). The mean ε₁ first rises through zero at 0.44 eV, but with an ε₂ of 57 that is too damped to count as a plasmon. The lowest zero that is sharp, or has little loss, is the plasmon at 15.21 eV.", "Up to 8 eV, the mean ε₂ of the transitions between bands has a local peak of 14 at 4.5 eV. It is already over 1 at 0.3 eV, the lowest energy that is looked at, so no onset is given. A clear window, in which it stays under 1 just above the plasmon, is looked for only where the plasmon lies under 5 eV.", "At 633 nm, depending on the polarisation, it reflects 56% across c and 61% along c, a contrast of 5 points.", "The absorption of a small sphere of it in water has no strong, clear peak between 0.5 and 5 eV, but rises to 45 μm² per μm³ by 5 eV. The sphere's plasmon needs ε₁ near −3.5 and a small ε₂.", "From 0.80 eV to 1.35 eV, ε₁ is negative for one polarisation and positive for another, and that is the widest of several such stretches. But to count as hyperbolic it has to be larger in size than ε₂ in both, and no such range is 0.05 eV wide. Within that stretch it comes nearest at 1.04 eV, where ε is −7.8 + 39i across c and 13 + 45i along c."]}, "run_times": {"this_property": ["r²SCAN single point with independent-particle optics (6 atoms, 486 k-points, 93 bands, k·p interpolation between the k-points): 55 s on 4 vCPUs (AMD EPYC)."]}}